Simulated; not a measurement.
{"formula": "LaCo4P12", "space_group": "Im-3", "property": "orbital make-up of the electronic states", "method": {"name": "r²SCAN, with Löwdin's projections of the states", "program": "our DFT code", "known_error": "In our tests on 61 crystals, our DFT code and VASP agreed within 0.05 eV on a centre and 1 point on a share nine times in ten, but another choice of orbitals often changes a share by 10 to 60% of itself, and typically moves a centre by 0.1 eV, or by 0.3 for an early metal's d and 0.7 for a metal's p."}, "notes": ["Our DFT code projects the states on free atoms' orbitals, made orthogonal by Löwdin's method, and our own script averages over energy, so counts and shares are approximate.", "A shell's centre is the mean energy of the middle 80% of its filled states, over all its element's atoms, and its marks are the means around their 10% and 90% points. Its count includes its share of the bonds, so a formally empty shell has one too.", "Energies are from the Fermi level, and states are counted down to −12 eV, or −17 for La 5d and P 3p. A shell may have gaps between its marks, so its centre is a mean and needn't be a level. Weight in a distant band can pull a mark far out, and the centre too.", "Densities of states are of both spins, and are converged to about 5%, except beside narrow peaks and in dips. Those at the Fermi level are averaged over about 0.1 eV, so beside a steep edge they take in its tail.", "The rest of the states lies in shells that aren't named, such as most elements' outer s, or in no orbital, as between the atoms. Most metals' empty p shells aren't projected on, so their neighbours' counts and shares take in part of that weight.", "The d shell of La is wide enough to take in part of the neighbours' states, so its weight in the filled states and at the Fermi level can be too high.", "The f shell of La is empty in the free atom, so its count is mixed in from other states, and its weight in the filled states and at the Fermi level depends much on the projection.", "The remaining notes are on the crystal's structure and ground state.", "r²SCAN puts the magnetic metals Cr, Fe and Co too low in energy beside many of their compounds, so one that has been made can seem unstable, most of all where that element is among its competing phases."], "values": {"filled_shells": {"La 5d": {"electrons_per_atom": 2.3, "centre_eV": -5.82, "lower_mark_eV": null, "upper_mark_eV": -1.7}, "La 4f": {"electrons_per_atom": 0.4, "centre_eV": -2.81, "lower_mark_eV": -6.8, "upper_mark_eV": -0.2}, "Co 3d": {"electrons_per_atom": 7.9, "centre_eV": -3.07, "lower_mark_eV": -5.4, "upper_mark_eV": -1.9}, "P 3p": {"electrons_per_atom": 3.4, "centre_eV": -5.36, "lower_mark_eV": -10.6, "upper_mark_eV": -2.4}}, "states_at_the_fermi_level_per_eV_per_atom": 0.51, "mean_states_per_eV_per_atom_in_ranges_from_the_fermi_level": {"−1.5 to 0 eV": 0.13, "−0.3 to 0 eV": 0.45, "0 to 0.3 eV": 0.46, "0 to 1.5 eV": 0.6}, "shares_at_the_fermi_level_percent": {"Co 3d": 42, "P 3p": 33, "La 5d": 6, "La 4f": 2, "the rest": 17}, "states_at_the_fermi_level_per_eV_per_atom_of_its_element": {"La 5d": 0.55, "La 4f": 0.18, "Co 3d": 0.89, "P 3p": 0.23}}, "structure": {"cell": {"a": 7.802}, "sites": [["La", "2a", 0, 0, 0], ["Co", "8c", 0.25, 0.25, 0.25], ["P", "24g", 0, 0.1499, 0.3559]], "relaxed_in": "r²SCAN", "starting_structure": "a calculated one from the Alexandria database"}, "ground_state": {"method": "r²SCAN", "program": "our DFT code", "energy_above_hull_meV_per_atom": 103, "magnetic_order": "none"}, "notes_on_the_results": {"notes": ["Part of La 5d lies far down, among the s bands, which pull its lower mark down to −12.6 eV, so that isn't given as a value.", "Within 1.5 eV of the Fermi level the density of states, per eV and atom and averaged over about 0.1 eV, is highest (0.80) at +1.15 eV. Within 1.5 eV of the Fermi level it is lowest (0.006) at −0.80 eV."]}, "run_times": {"this_property": ["Our DFT code, r²SCAN single point with density of states (17 atoms, 7×7×7 k-mesh, 12×12×12 k-mesh for the density of states): 16 s on 16 vCPUs (AMD EPYC)."]}}